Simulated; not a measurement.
{"formula": "ZrTiPt2Sn2", "space_group": "Pm", "property": "electric field gradients and quadrupole couplings", "method": {"name": "r²SCAN", "program": "dft", "known_error": "In our tests on 74 crystals, 83 quadrupole couplings of various elements lay typically 10% from the measured ones, and within 25% four times in five, though small ones can be far off."}, "notes": ["The gradients are for atoms at rest. Vzz is the tensor's principal value of largest size. A coupling is the size of eQVzz/h, for the isotope's tabulated quadrupole moment Q (Stone, IAEA, INDC(NDS)-0833, 2021). A site's number counts its element's sites in the structure's order.", "Spin–orbit coupling is left out, which can move the gradients at and beside Pt and Sn. In our tests it moved some heavy elements' by next to nothing, and Bi's in Bi₂Se₃ by over half.", "The remaining notes are on the crystal's structure and ground state.", "In an intermetallic compound, boride, carbide or silicide of a transition metal, the gap in r²SCAN can be too wide as well as too narrow.", "With spin–orbit coupling a gap in r²SCAN is usually too narrow, so it needn't be nearer the real one than the gap without."], "caution": "Some of these results are doubtful; see the notes after them.", "structure": {"cell": {"a": 8.89, "b": 4.446, "c": 13.334, "beta": 109.46}, "sites": [["Zr", "1a", 0, 0, 0], ["Zr", "1a", 0.2504, 0, 0.4985], ["Zr", "1a", 0.5012, 0, 0], ["Zr", "1b", 0.1243, 0.5, 0.7481], ["Ti", "1a", 0.7479, 0, 0.4967], ["Ti", "1b", 0.3761, 0.5, 0.2499], ["Ti", "1b", 0.6243, 0.5, 0.7466], ["Ti", "1b", 0.8748, 0.5, 0.2501], ["Pt", "1a", 0.1865, 0, 0.8741], ["Pt", "1a", 0.4402, 0, 0.3715], ["Pt", "1a", 0.6869, 0, 0.8699], ["Pt", "1a", 0.9328, 0, 0.3727], ["Pt", "1b", 0.0639, 0.5, 0.1298], ["Pt", "1b", 0.3182, 0.5, 0.6244], ["Pt", "1b", 0.5666, 0.5, 0.1292], ["Pt", "1b", 0.8064, 0.5, 0.6199], ["Sn", "1a", 0.1257, 0, 0.2513], ["Sn", "1a", 0.3787, 0, 0.7488], ["Sn", "1a", 0.6263, 0, 0.2508], ["Sn", "1a", 0.8686, 0, 0.7438], ["Sn", "1b", 0.2522, 0.5, 0.0038], ["Sn", "1b", 0.5019, 0.5, 0.4954], ["Sn", "1b", 0.7503, 0.5, 0.9988], ["Sn", "1b", 0.9948, 0.5, 0.4965]], "relaxed_in": "r²SCAN", "starting_structure": "a calculated one from the Open Quantum Materials Database"}, "values": {"sites": {"Zr1": {"Vzz_1e21_V_per_m2": 0.44, "asymmetry": 0.63, "isotope": "91Zr", "quadrupole_coupling_size_MHz": 1.87, "highest_NQR_line_MHz": 0.527}, "Zr2": {"Vzz_1e21_V_per_m2": -0.96, "asymmetry": 0.45, "isotope": "91Zr", "quadrupole_coupling_size_MHz": 4.1, "highest_NQR_line_MHz": 1.18}, "Zr3": {"Vzz_1e21_V_per_m2": -0.69, "asymmetry": 0.33, "isotope": "91Zr", "quadrupole_coupling_size_MHz": 2.95, "highest_NQR_line_MHz": 0.865}, "Zr4": {"Vzz_1e21_V_per_m2": 0.55, "asymmetry": 0.57, "isotope": "91Zr", "quadrupole_coupling_size_MHz": 2.33, "highest_NQR_line_MHz": 0.662}, "Ti1": {"Vzz_1e21_V_per_m2": -0.27, "asymmetry": 0.58, "Vzz_axis": "at 45° to its shortest bond (to Pt)", "isotope": "49Ti", "quadrupole_coupling_size_MHz": 1.62, "highest_NQR_line_MHz": 0.335}, "Ti2": {"Vzz_1e21_V_per_m2": 0.23, "asymmetry": 0.01, "Vzz_axis": "at 48° to its shortest bond (to Pt)", "isotope": "49Ti", "quadrupole_coupling_size_MHz": 1.39, "highest_NQR_line_MHz": 0.299}, "Ti3": {"Vzz_1e21_V_per_m2": 0.45, "asymmetry": 0.59, "Vzz_axis": "at 66° to its shortest bond (to Pt)", "isotope": "49Ti", "quadrupole_coupling_size_MHz": 2.66, "highest_NQR_line_MHz": 0.549}, "Ti4": {"Vzz_1e21_V_per_m2": 0.41, "asymmetry": 0.73, "Vzz_axis": "at 52° to its shortest bond (to Pt)", "isotope": "49Ti", "quadrupole_coupling_size_MHz": 2.46, "highest_NQR_line_MHz": 0.496}, "Pt1": {"Vzz_1e21_V_per_m2": null}, "Pt2": {"Vzz_1e21_V_per_m2": null}, "Pt3": {"Vzz_1e21_V_per_m2": null}, "Pt4": {"Vzz_1e21_V_per_m2": null}, "Pt5": {"Vzz_1e21_V_per_m2": null}, "Pt6": {"Vzz_1e21_V_per_m2": null}, "Pt7": {"Vzz_1e21_V_per_m2": null}, "Pt8": {"Vzz_1e21_V_per_m2": null}, "Sn1": {"Vzz_1e21_V_per_m2": -3.88, "asymmetry": 0.46}, "Sn2": {"Vzz_1e21_V_per_m2": -2.87, "asymmetry": 0.27}, "Sn3": {"Vzz_1e21_V_per_m2": 2.13, "asymmetry": 0.96}, "Sn4": {"Vzz_1e21_V_per_m2": 2.43, "asymmetry": 0.41}, "Sn5": {"Vzz_1e21_V_per_m2": 2.09, "asymmetry": 0.45}, "Sn6": {"Vzz_1e21_V_per_m2": 2.4, "asymmetry": 0.88}, "Sn7": {"Vzz_1e21_V_per_m2": 4.13, "asymmetry": 0.01}, "Sn8": {"Vzz_1e21_V_per_m2": 2.99, "asymmetry": 0.13}}}, "ground_state": {"method": "r²SCAN", "program": "dft", "energy_above_hull_meV_per_atom": 12, "magnetic_order": "none"}, "notes_on_the_results": {"notes": ["In 10²¹ V/m², Vzz comes out as −0.69 (asymmetry 0.33) at Pt1, −3.83 (asymmetry 0.16) at Pt2, −5.3 (asymmetry 0.80) at Pt3, −3.84 (asymmetry 0.18) at Pt4, −5.14 (asymmetry 0.84) at Pt5, +5.19 (asymmetry 0.16) at Pt6, −5.21 (asymmetry 0.80) at Pt7 and −3.52 (asymmetry 0.03) at Pt8. That isn't given as a value, since it's what is left of large parts that cancel, on which our codes have disagreed.", "Where the asymmetry is near 1, Vzz's sign and axis say little.", "The remaining notes are on the crystal's structure and ground state.", "The ground state's band edges weren't searched for again with spin–orbit coupling, so its gap with that may be too wide."]}, "run_times": {"this_property": ["r²SCAN single point with electric field gradients (24 atoms, 72 k-points): 40 s on 16 vCPUs (AMD EPYC)."]}}